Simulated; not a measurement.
{"series": "Responses to fields and strains: GaN with 4 Ca on cation sites and 4 X on cation sites, in a cell of 48 formula units, as a film at -2% strain", "what_changes": "the element X", "about": "These values are gathered from the members' own records, and the series may have further members that aren't given here. A pair of members is compared in the methods that have both. The methods disagree on it if two put it in opposite orders, each by more than any stated margin, and it's otherwise too close to tell if one is within that margin. Signs are counted likewise. A percentage is null where the mean size is within the margin. Agreement between methods doesn't show that they're right.", "quantities": [{"quantity": "the wurtzite phase's static permittivity along c", "methods_and_checks": ["DFT, for one domain at 0 K, from structures that the learned potential PET-MAD proposed. Each functional has its own relaxations. Against measurements, the static permittivity of stress-free cells in r²SCAN+rVV10 had errors of +0 to +1% (2 values) in GaN."], "members": [{"member": "Ti", "r²SCAN+rVV10": 12.84, "r²SCAN": 12.99, "PBEsol": 13.76, "LDA": 13.18}, {"member": "Zr", "r²SCAN+rVV10": 12.17, "r²SCAN": 12.3, "PBEsol": 12.94, "LDA": 12.46}, {"member": "Hf", "r²SCAN+rVV10": 11.83, "r²SCAN": 11.96, "PBEsol": 12.59, "LDA": 12.12}, {"member": "Si", "r²SCAN+rVV10": 10.88, "r²SCAN": 10.98, "PBEsol": 11.55, "LDA": 11.1}], "agreement": {"margin": 0.05, "all methods": {"on_each_member's_sign": {"agree": 4, "disagree": 0}, "on_each_pair's_order": {"agree": 6, "disagree": 0}}, "r²SCAN against r²SCAN+rVV10": {"on_each_member's_sign": {"agree": 4, "disagree": 0}, "on_each_pair's_order": {"agree": 6, "disagree": 0}, "mean_difference": 0.128, "mean_absolute_difference_as_percent_of_the_mean_size": 1.1, "mean_absolute_difference_in_changes_between_members_as_percent_of_their_mean_size": 2.4}, "PBEsol against r²SCAN+rVV10": {"on_each_member's_sign": {"agree": 4, "disagree": 0}, "on_each_pair's_order": {"agree": 6, "disagree": 0}, "mean_difference": 0.78, "mean_absolute_difference_as_percent_of_the_mean_size": 6.5, "mean_absolute_difference_in_changes_between_members_as_percent_of_their_mean_size": 12.2}, "LDA against r²SCAN+rVV10": {"on_each_member's_sign": {"agree": 4, "disagree": 0}, "on_each_pair's_order": {"agree": 6, "disagree": 0}, "mean_difference": 0.285, "mean_absolute_difference_as_percent_of_the_mean_size": 2.4, "mean_absolute_difference_in_changes_between_members_as_percent_of_their_mean_size": 5.8}}}, {"quantity": "the wurtzite phase's e33, in C/m²", "methods_and_checks": ["DFT, for one domain at 0 K, from structures that the learned potential PET-MAD proposed. Each functional has its own relaxations. This quantity wasn't checked against measurements in GaN."], "members": [{"member": "Ti", "r²SCAN+rVV10": 0.84, "r²SCAN": 0.81, "PBEsol": 0.87, "LDA": 0.89}, {"member": "Zr", "r²SCAN+rVV10": 0.75, "r²SCAN": 0.69, "PBEsol": 0.73, "LDA": 0.8}, {"member": "Hf", "r²SCAN+rVV10": 0.74, "r²SCAN": 0.68, "PBEsol": 0.71, "LDA": 0.78}, {"member": "Si", "r²SCAN+rVV10": 0.48, "r²SCAN": 0.41, "PBEsol": 0.45, "LDA": 0.53}], "agreement": {"margin": 0.015, "all methods": {"on_each_member's_sign": {"agree": 4, "disagree": 0}, "on_each_pair's_order": {"agree": 5, "disagree": 0, "too_close_to_tell": 1}}, "r²SCAN against r²SCAN+rVV10": {"on_each_member's_sign": {"agree": 4, "disagree": 0}, "on_each_pair's_order": {"agree": 5, "disagree": 0, "too_close_to_tell": 1}, "mean_difference": -0.055, "mean_absolute_difference_as_percent_of_the_mean_size": 7.8, "mean_absolute_difference_in_changes_between_members_as_percent_of_their_mean_size": 11.0}, "PBEsol against r²SCAN+rVV10": {"on_each_member's_sign": {"agree": 4, "disagree": 0}, "on_each_pair's_order": {"agree": 5, "disagree": 0, "too_close_to_tell": 1}, "mean_difference": -0.0125, "mean_absolute_difference_as_percent_of_the_mean_size": 3.9, "mean_absolute_difference_in_changes_between_members_as_percent_of_their_mean_size": 17.4}, "LDA against r²SCAN+rVV10": {"on_each_member's_sign": {"agree": 4, "disagree": 0}, "on_each_pair's_order": {"agree": 5, "disagree": 0, "too_close_to_tell": 1}, "mean_difference": 0.0475, "mean_absolute_difference_as_percent_of_the_mean_size": 6.8, "mean_absolute_difference_in_changes_between_members_as_percent_of_their_mean_size": 2.8}}}, {"quantity": "the wurtzite phase's d33 with its plane clamped, in pm/V", "methods_and_checks": ["DFT, for one domain at 0 K, from structures that the learned potential PET-MAD proposed. Each functional has its own relaxations. This quantity wasn't checked against measurements in GaN."], "members": [{"member": "Ti", "r²SCAN+rVV10": 2.46, "r²SCAN": 2.4, "PBEsol": 2.69, "LDA": 2.55}, {"member": "Zr", "r²SCAN+rVV10": 2.24, "r²SCAN": 2.08, "PBEsol": 2.3, "LDA": 2.37}, {"member": "Hf", "r²SCAN+rVV10": 2.19, "r²SCAN": 2.03, "PBEsol": 2.23, "LDA": 2.28}, {"member": "Si", "r²SCAN+rVV10": 1.25, "r²SCAN": 1.09, "PBEsol": 1.26, "LDA": 1.36}], "agreement": {"margin": 0.05, "all methods": {"on_each_member's_sign": {"agree": 4, "disagree": 0}, "on_each_pair's_order": {"agree": 5, "disagree": 0, "too_close_to_tell": 1}}, "r²SCAN against r²SCAN+rVV10": {"on_each_member's_sign": {"agree": 4, "disagree": 0}, "on_each_pair's_order": {"agree": 5, "disagree": 0, "too_close_to_tell": 1}, "mean_difference": -0.135, "mean_absolute_difference_as_percent_of_the_mean_size": 6.6, "mean_absolute_difference_in_changes_between_members_as_percent_of_their_mean_size": 8.2}, "PBEsol against r²SCAN+rVV10": {"on_each_member's_sign": {"agree": 4, "disagree": 0}, "on_each_pair's_order": {"agree": 5, "disagree": 0, "too_close_to_tell": 1}, "mean_difference": 0.085, "mean_absolute_difference_as_percent_of_the_mean_size": 4.2, "mean_absolute_difference_in_changes_between_members_as_percent_of_their_mean_size": 18.5}, "LDA against r²SCAN+rVV10": {"on_each_member's_sign": {"agree": 4, "disagree": 0}, "on_each_pair's_order": {"agree": 5, "disagree": 0, "too_close_to_tell": 1}, "mean_difference": 0.105, "mean_absolute_difference_as_percent_of_the_mean_size": 5.2, "mean_absolute_difference_in_changes_between_members_as_percent_of_their_mean_size": 3.8}}}, {"quantity": "the wurtzite phase's thickness coupling kt², in %", "methods_and_checks": ["DFT, for one domain at 0 K, from structures that the learned potential PET-MAD proposed. Each functional has its own relaxations. This quantity wasn't checked against measurements in GaN."], "members": [{"member": "Ti", "r²SCAN+rVV10": 1.8, "r²SCAN": 1.7, "PBEsol": 1.9, "LDA": 1.9}, {"member": "Zr", "r²SCAN+rVV10": 1.5, "r²SCAN": 1.3, "PBEsol": 1.4, "LDA": 1.7}, {"member": "Hf", "r²SCAN+rVV10": 1.5, "r²SCAN": 1.3, "PBEsol": 1.4, "LDA": 1.6}, {"member": "Si", "r²SCAN+rVV10": 0.6, "r²SCAN": 0.5, "PBEsol": 0.6, "LDA": 0.7}], "agreement": {"margin": 0.15, "all methods": {"on_each_member's_sign": {"agree": 4, "disagree": 0}, "on_each_pair's_order": {"agree": 5, "disagree": 0, "too_close_to_tell": 1}}, "r²SCAN against r²SCAN+rVV10": {"on_each_member's_sign": {"agree": 4, "disagree": 0}, "on_each_pair's_order": {"agree": 5, "disagree": 0, "too_close_to_tell": 1}, "mean_difference": -0.15, "mean_absolute_difference_as_percent_of_the_mean_size": 11.1, "mean_absolute_difference_in_changes_between_members_as_percent_of_their_mean_size": 11.1}, "PBEsol against r²SCAN+rVV10": {"on_each_member's_sign": {"agree": 4, "disagree": 0}, "on_each_pair's_order": {"agree": 5, "disagree": 0, "too_close_to_tell": 1}, "mean_difference": -0.025, "mean_absolute_difference_as_percent_of_the_mean_size": 5.6, "mean_absolute_difference_in_changes_between_members_as_percent_of_their_mean_size": 19.4}, "LDA against r²SCAN+rVV10": {"on_each_member's_sign": {"agree": 4, "disagree": 0}, "on_each_pair's_order": {"agree": 5, "disagree": 0, "too_close_to_tell": 1}, "mean_difference": 0.125, "mean_absolute_difference_as_percent_of_the_mean_size": 9.3, "mean_absolute_difference_in_changes_between_members_as_percent_of_their_mean_size": 8.3}}}, {"quantity": "the wurtzite phase's C33, in GPa", "methods_and_checks": ["DFT, for one domain at 0 K, from structures that the learned potential PET-MAD proposed. Each functional has its own relaxations. Against measurements, the stiffness of stress-free cells in r²SCAN+rVV10 had errors of −2 to +5% (5 values) in GaN."], "members": [{"member": "Ti", "r²SCAN+rVV10": 343.0, "r²SCAN": 338.0, "PBEsol": 322.0, "LDA": 347.0}, {"member": "Zr", "r²SCAN+rVV10": 335.0, "r²SCAN": 331.0, "PBEsol": 317.0, "LDA": 337.0}, {"member": "Hf", "r²SCAN+rVV10": 338.0, "r²SCAN": 335.0, "PBEsol": 320.0, "LDA": 341.0}, {"member": "Si", "r²SCAN+rVV10": 383.0, "r²SCAN": 377.0, "PBEsol": 362.0, "LDA": 387.0}], "agreement": {"margin": 1.5, "all methods": {"on_each_member's_sign": {"agree": 4, "disagree": 0}, "on_each_pair's_order": {"agree": 6, "disagree": 0}}, "r²SCAN against r²SCAN+rVV10": {"on_each_member's_sign": {"agree": 4, "disagree": 0}, "on_each_pair's_order": {"agree": 6, "disagree": 0}, "mean_difference": -4.5, "mean_absolute_difference_as_percent_of_the_mean_size": 1.3, "mean_absolute_difference_in_changes_between_members_as_percent_of_their_mean_size": 6.7}, "PBEsol against r²SCAN+rVV10": {"on_each_member's_sign": {"agree": 4, "disagree": 0}, "on_each_pair's_order": {"agree": 6, "disagree": 0}, "mean_difference": -19.5, "mean_absolute_difference_as_percent_of_the_mean_size": 5.6, "mean_absolute_difference_in_changes_between_members_as_percent_of_their_mean_size": 8.1}, "LDA against r²SCAN+rVV10": {"on_each_member's_sign": {"agree": 4, "disagree": 0}, "on_each_pair's_order": {"agree": 6, "disagree": 0}, "mean_difference": 3.25, "mean_absolute_difference_as_percent_of_the_mean_size": 0.9, "mean_absolute_difference_in_changes_between_members_as_percent_of_their_mean_size": 4.7}}}]}